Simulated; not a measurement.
{"formula": "YMg2Au4Sn", "space_group": "R-3m", "property": "electric field gradients and quadrupole couplings", "method": {"name": "r²SCAN", "program": "dft", "known_error": "These runs use's own PAW data, which differ from the ground state's."}, "notes": ["The gradients are for atoms at rest. Vzz is the tensor's principal value of largest size. A coupling is the size of eQVzz/h, for the isotope's tabulated quadrupole moment Q (Stone, IAEA, INDC(NDS)-0833, 2021). A site's number counts its element's sites in the structure's order.", "Spin–orbit coupling is left out, which can move the gradients at and beside Au and Sn. In our tests it moved some heavy elements' by next to nothing, and Bi's in Bi₂Se₃ by over half."], "caution": "Some of these results are doubtful; see the notes after them.", "structure": {"cell": {"a": 4.597, "c": 26.674}, "sites": [["Y", "3a", 0, 0, 0], ["Mg", "6c", 0, 0, 0.2464], ["Au", "6c", 0, 0, 0.1165], ["Au", "6c", 0, 0, 0.3877], ["Sn", "3b", 0, 0, 0.5]], "relaxed_in": "r²SCAN", "starting_structure": "a calculated one from the Alexandria database"}, "values": {"sites": {"Y": {"Vzz_1e21_V_per_m2": -1.98, "asymmetry": 0.0}, "Mg": {"Vzz_1e21_V_per_m2": 1.98, "asymmetry": 0.0, "isotope": "25Mg", "quadrupole_coupling_size_MHz": 9.52, "highest_NQR_line_MHz": 2.85}, "Au1": {"Vzz_1e21_V_per_m2": 2.42, "asymmetry": 0.0, "Vzz_axis": "along c", "isotope": "197Au", "quadrupole_coupling_size_MHz": 31.9, "highest_NQR_line_MHz": 16.0}, "Au2": {"Vzz_1e21_V_per_m2": -2.66, "asymmetry": 0.0, "Vzz_axis": "along c (towards a neighbouring Sn)", "isotope": "197Au", "quadrupole_coupling_size_MHz": 35.2, "highest_NQR_line_MHz": 17.6}, "Sn": {"Vzz_1e21_V_per_m2": 6.83, "asymmetry": 0.0}}}, "ground_state": {"method": "r²SCAN", "program": "dft", "energy_above_hull_meV_per_atom": 128, "magnetic_order": "none"}, "notes_on_the_results": {"notes": ["At Au1, a coarser mesh of k-points changes the gradient by 9%.", "By Löwdin's projections in the DFT code, Au1's d orbitals hold 9.74 electrons, and dxy + dx²−y² − (dxz + dyz)/2 − dz² is 0.00, with z along the axis of Vzz; Au2's d orbitals hold 9.71 electrons, and dxy + dx²−y² − (dxz + dyz)/2 − dz² is +0.01, with z along the axis of Vzz. These counts move charge from anions to cations, so they compare only between sites with like neighbours, and to about 0.03 electron. A positive imbalance makes Vzz more positive, but uneven p orbitals, which aren't counted, often outweigh it.", "The gradient at Au1 and Au2 is less sure than the known error says. Those of linear gold(I) were 11 to 38% too small, and those of square-planar gold(III) up to 1.9 mm/s off, most of all where the measured one is near zero.", "At Y, Mg and Sn, a coarser mesh of k-points may change the gradient by up to a quarter, or by 0.04 × 10²¹ V/m² where it is small."]}, "run_times": {"this_property": ["r²SCAN single point with electric field gradients (8 atoms, 2,700 k-points): 57 s on 4 vCPUs (Intel Xeon).", "r²SCAN single point with electric field gradients on a coarser k-mesh as a check (8 atoms, 1,372 k-points): 35 s on 4 vCPUs (Intel Xeon).", "r²SCAN single point (8 atoms, 578 k-points): 36 s on 4 vCPUs (Intel Xeon).", "Together these used 8.5 vCPU-minutes."]}}